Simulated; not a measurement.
{"film": "amorphous In–Ga–Zn oxide (In:Ga:Zn = 10:1:1)", "defect": "one added H", "method": "Plane-wave PAW DFT in VASP 6.6.1, with the potentials In_d, Ga_d_GW, Zn, O and H, at 450 eV, in a periodic amorphous cell of about 72 metal atoms, made self-consistent at the one k-point (¼, ¼, ¼). Each run begins with a rough one in PBEsol, which in a charged cell gives a BRMIX warning, as it starts from neutral atoms. Every run is a single point at a structure that r²SCAN relaxed in our DFT code, in a cell that a learned potential had quenched. A defect's structure is a minimum from a search about one site. It needn't be the lowest there, nor its charge the stable one. The cell has one defect for about 100 O, and a uniform background cancels any charge. Its O are matched to the perfect film's by the least movement, which also names any vacant site, and a distance from the defect is from the nearest of that site and its H. r²SCAN and LAK are meta-GGAs, and HSE06 is a screened hybrid. A quadrupole coupling, as NMR sees it, is C_Q = eQV_zz/h, where V_zz is the largest principal value in size of the electric field gradient at the nucleus, with the atoms at rest and no spin. η is that tensor's asymmetry, from 0 to 1, and near 1 the sign of C_Q means little. Q is 2.85783 for ²H, −25.58 for ¹⁷O, 772 for ¹¹⁵In, 107 for ⁷¹Ga and 122 for ⁶⁷Zn, in mb (Pyykkö, Mol. Phys. 116, 1328, 2018), the last good to 8%. The cores are frozen, so their polarisation is left out. The atoms described are any H, any hydroxyl's O, the nearest metal to any H on metal and, where electrons are trapped, the nearby metal or pair of metals whose spheres gain most s electrons in r²SCAN. Beside an H, those must also match the metals that hold the electrons in our DFT code. If that leaves no O or no metal, the most changed one is added, which is that within 4 Å whose 1s level the defect moves most, up or down. In, Ga and Zn count as bonded to O within 2.65, 2.35 and 2.5 Å, and to H within 2.45, 2.2 and 2.25, and H to O within 1.3.", "film's_making": "The film is modelled by 7 cubic, periodic and stoichiometric cells of 177 atoms, with no surface and no hydrogen of their own. A learned potential cooled each from a melt, at 30 K/ps from 1,900 to 700 K, at no pressure. Most compositions were cooled more slowly, but those like this one then tend to crystallise. 1 more of this film's cells was dropped for beginning to crystallise. r²SCAN relaxed the cells to zero pressure, though a cube keeps a shear stress of about 1 GPa, and aged them: it put a vacancy (neutral, and +2) or a proton at each O, or a hydride beside each metal atom, relaxed, undid that and relaxed again, and kept any form that was over 0.04 eV lower with no O–O or metal–metal bond. A wider search can still find lower ones. A sputtered or ALD film isn't made so, and its structure may differ.", "known_errors": "Against PySCF's r²SCAN with all electrons in 11 small molecules, the gradients at In, Ga and Zn were on average 10 to 12% too small with the usual potentials, and 2 to 4% with semicore ones, which free the next s and p shells. With either they were about 4% too small at O, and 3% too large at H. In four cells of amorphous InGaZnO₄, semicore potentials raised In's by 10%, Ga's by 9% and Zn's by 4%. No value here is corrected for that. In five defects' cells with the usual potentials, a cutoff of 600 eV or four k-points moved an element's in r²SCAN by under 1% on average. No larger cell was tried, and no second code has repeated a film.", "lab_check": "Against seven measured couplings of Zn, Ga and O in crystalline oxides and hydroxides, r²SCAN's median miss was 20%, which misses our bar of 15%, LAK's 20% and HSE06's 18%. r²SCAN's were 20 to 26% too small at three Ga, 43% at the one Zn, and up to 17% too large at three O. With semicore potentials, which we tried afterwards, its median miss was 18%. We found none at In or H, or in a film.", "series": "Quadrupole couplings: added H atoms in amorphous In–Ga–Zn oxide (In:Ga:Zn = 10:1:1)", "cell": {"name": "cell 6, site 133", "atoms_with_no_defect": "In60 Ga6 Zn6 O105", "side_Å": 13.31, "film's_density_g/cm³": 6.57}, "charge": "−1", "hydrogen_is": "H on metal", "atoms_within_4_Å_of_the_defect_or_described_below,_by_their_numbers_in_this_cell,_xyz_in_Å": "H 177: 0.00 0.00 0.00; In 36: 1.49 0.11 1.01; O 169: -1.64 -1.39 1.29; In 20: -2.58 0.23 0.42; O 133: 1.47 2.23 0.40; O 114: -2.00 1.55 -1.13; O 81: 2.68 0.07 -0.96; O 102: -1.19 -1.60 -2.09; In 25: -0.56 2.87 -0.02; In 34: -1.02 0.35 -2.82; In 15: -0.08 -2.95 0.79; O 171: 1.37 -1.99 1.91; O 140: -1.66 2.07 1.62; O 101: 0.87 0.38 3.10; In 2: 2.11 1.93 -1.84; O 106: 0.99 -3.10 -1.04; O 98: 0.95 0.90 -3.27; O 103: 3.51 -0.09 1.79; O 130: 0.43 3.49 -1.78; O 166: -3.71 -1.26 -0.62", "about_this_form": ["This form is a minimum in r²SCAN, but not in HSE06. Relaxing it in HSE06 in our DFT code led to another structure, with a move of 0.6 Å and a formation energy about 0.1 eV lower. All values here, HSE06's included, are at r²SCAN's structure.", "This form came from a search for H on metal, which usually isn't the lowest at this charge: in r²SCAN a hydroxyl beside a metal–metal bond is often lower."], "nuclei": [{"nucleus": "²H of atom 177", "is": "an H on metal", "neighbours_(and_how_many_O_each_metal_has)": "In at 1.81 Å (5 O); nearest O at 2.51 and 2.70 Å", "C_Q_MHz": {"r²SCAN": 0.048, "LAK": 0.05, "HSE06": 0.049}, "η": {"r²SCAN": 0.04, "LAK": 0.04, "HSE06": 0.03}}, {"nucleus": "¹⁷O of atom 114", "is": "the most changed O within 4 Å", "neighbours_(and_how_many_O_each_metal_has)": "In at 2.12 Å (5 O), Ga at 2.12 Å (5 O), In at 2.24 Å (5 O), In at 2.29 Å (6 O)", "from_the_defect_Å": 2.77, "in_the_perfect_film": "In at 2.06 Å (5 O), In at 2.11 Å (5 O), In at 2.12 Å (6 O)", "moved_from_there_Å": 0.69, "in_the_perfect_film_in_r²SCAN": {"C_Q_MHz": 4.38, "η": 0.19}, "C_Q_MHz": {"r²SCAN": 1.24, "LAK": 1.18, "HSE06": 1.26}, "η": {"r²SCAN": 0.36, "LAK": 0.4, "HSE06": 0.37}}, {"nucleus": "¹¹⁵In of atom 36", "is": "the nearest metal to an H on metal", "neighbours": "O at 2.17, 2.20, 2.21, 2.29 and 2.31 Å; H at 1.81 Å; nearest metal In at 3.36 Å", "from_the_defect_Å": 1.81, "in_the_perfect_film": "O at 2.09, 2.13, 2.15, 2.17 and 2.20 Å; nearest metal In at 3.32 Å", "moved_from_there_Å": 0.24, "in_the_perfect_film_in_r²SCAN": {"C_Q_MHz": 264, "η": 0.59}, "C_Q_MHz": {"r²SCAN": -272, "LAK": -273, "HSE06": -287}, "η": {"r²SCAN": 0.55, "LAK": 0.53, "HSE06": 0.55}}], "other_atoms_within_4_Å": {"columns": "the atom (and its neighbours), its distance from the defect in Å, C_Q in MHz in the perfect film in r²SCAN, the same here in r²SCAN, LAK and HSE06, and η here in r²SCAN", "rows": ["O 169 (In2Ga) 2.51 4.77 5.52 5.16 5.80 0.32", "In 20 (5 O) 2.62 151 -162 -161 -170 0.41", "O 133 (In4) 2.70 -2.21 1.11 1.10 1.20 0.78", "O 81 (In4) 2.85 3.38 3.35 3.17 3.54 0.56", "O 102 (In3) 2.89 -4.93 -5.35 -5.09 -5.56 0.98", "In 25 (5 O) 2.92 251 235 232 247 0.91", "In 34 (6 O) 3.01 -143 221 221 233 0.80", "In 15 (6 O) 3.06 322 360 356 376 0.88", "O 171 (In4) 3.08 2.91 -2.64 -2.40 -2.84 0.51", "O 140 (In4) 3.11 2.32 -2.20 -2.03 -2.35 0.57", "O 101 (In3) 3.25 2.92 3.33 3.00 3.59 0.64", "In 2 (5 O, was 6 O) 3.40 -199 -198 -196 -211 0.88", "O 106 (In2Zn) 3.41 -2.86 -3.14 -2.93 -3.36 0.88", "O 98 (In3) 3.52 4.21 4.18 3.90 4.41 0.33", "O 103 (In3Zn) 3.94 -1.32 -1.02 -0.97 -1.00 0.86", "O 130 (In4) 3.94 1.43 1.73 1.55 1.88 0.78", "O 166 (In4) 3.97 -1.82 -1.52 -1.46 -1.60 0.12"]}, "run_times": ["r²SCAN ground state, with core levels and field gradients, in VASP, 2 runs (177 to 178 atoms): 475 to 793 s each on 16 vCPUs (AMD EPYC).", "LAK ground state, with core levels and field gradients, in VASP (178 atoms): 979 s on 16 vCPUs (AMD EPYC).", "HSE06 ground state, with core levels and field gradients, in VASP (178 atoms): 3,193 s on 16 vCPUs (Intel Xeon)."]}